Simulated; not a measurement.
{"title": "P in place of Si, by its depth in H-covered 4H-SiC(0001)", "sort": "surface segregation", "process": "epitaxy on 4H-SiC from the vapour, or its doping, pretreatment or contamination", "equation": "P (deep) + Si (shallow) → P (shallow) + Si (deep)", "surface": "H-covered 4H-SiC(0001): the face that ends in Si. Each dangling bond bears H.", "series": [{"series": "surface segregation, as the dopant changes (its sublattice: Si sites; crystal: 4H-SiC; face: (0001); cover: H)", "what_changes": "the dopant", "here": "P"}, {"series": "surface segregation, as its sublattice changes (dopant: P; crystal: 4H-SiC; face: (0001); cover: H)", "what_changes": "its sublattice", "here": "Si sites"}, {"series": "surface segregation, as the face changes (dopant: P; its sublattice: Si sites; crystal: 4H-SiC; cover: H)", "what_changes": "the face", "here": "(0001)"}], "method": {"slab": "The slab has 10 atomic layers, and was built at the bulk's r²SCAN+rVV10 lattice constants. Its lowest two layers are held, as is the underside's ending of H. The top's reconstruction and cover were chosen, and weren't tested against others. The dopant was relaxed from the lattice's sites. No other form, such as an interstitial, was searched for. For this record DFT relaxed all but the 36 held atoms of the slab's 144 (Si₅₉PC₆₀H₂₄), in a periodic cell of 10.65 by 10.65 Å at 120° (0.98 nm²) that is 25 Å high.", "dft": "Plane-wave PAW DFT in our DFT code, with a cutoff of 510 eV (around which the plane waves fade out), a 2×2 mesh of k-points shifted from Γ by 0.5 and 0.5 of a step, Gaussian smearing of 0.02 eV and a dipole correction. Each gas is one molecule in a box, at the same cutoff. Structures were converged on r²SCAN+rVV10's own forces, to 0.03 eV/Å unless a doubt says otherwise, by our optimiser, in which a learned potential only chooses the next point. Each energy is then a single point with a search for lower electronic states, magnetic ones included. The values in HSE06-D3(BJ), rev-vdW-DF2, RPBE and ωB97M-V are such single points on r²SCAN+rVV10's structures, and not those methods' own minima or saddles. RPBE has no dispersion term, so can put a state that dispersion binds, as it does a large adsorbed molecule, far too high.", "search": "Each slab was relaxed by DFT from the built lattice, with no search for rebuilt forms, so a lower form may exist."}, "known_errors": ["This sort of step missed our check against measurements. Against 6 measured segregation enthalpies on Si(001) and Ge(001), r²SCAN+rVV10 was off by 0.29 eV on average (53% of their mean size), and too low in 4. On the same structures the error was 0.30 eV (53%) in HSE06-D3(BJ), 0.26 eV (47%) in rev-vdW-DF2, 0.28 eV (51%) in RPBE. Of 9 differences over 0.3 eV between those cases, r²SCAN+rVV10 had the right sign in 8, and was off by 0.39 eV (72%) on average. The references are all one laboratory's, from growth that may not have reached equilibrium, and no compound was checked.", "On our structures, mostly of non-metals, VASP's single points repeated 133 of r²SCAN+rVV10's barriers to 0.008 eV on average (1% of their mean size), and 159 reaction energies to 0.012 eV (1%). A finer k-mesh moved such values by under 0.01 eV on average (under 1%), and by 0.17 eV at most.", "Segregation energies can depend more on the k-mesh than that average, where the dopant gives a carrier. A dopant can also give its carrier to the surface's own states, and its energy then needn't have levelled off by the deep reference's layer.", "Energies are electronic ones, extrapolated to no smearing, with no zero-point, thermal or entropy terms and no spin–orbit coupling. They hold for this slab and coverage, and the slab's size wasn't varied for this case."], "values": [{"quantity": "segregation energy to the top atomic layer", "definition": "The neutral slab's energy with the P atom there, less that with it in the fifth atomic layer, so it's negative where the shallower site is favoured. There is one P atom to 98 Å² of the face, so neither state is the dilute bulk's. The polytype's hexagonal and cubic sites alternate with depth, so a value may include their difference. In a covered site the P atom starts bonded to that site's H.", "eV": {"r²SCAN+rVV10": -0.24, "HSE06-D3(BJ)": -0.22, "rev-vdW-DF2": -0.2, "RPBE": -0.26}, "agreement": "The slab's 3 methods with dispersion agree on the sign, and span 0.04 eV, or 17% of r²SCAN+rVV10's value. RPBE, without dispersion, has the same sign as r²SCAN+rVV10."}, {"quantity": "segregation energy to the third atomic layer", "definition": "As for the value before, at this site.", "eV": {"r²SCAN+rVV10": -0.05, "HSE06-D3(BJ)": -0.02, "rev-vdW-DF2": -0.05, "RPBE": -0.06}, "agreement": "The slab's 3 methods with dispersion agree on the sign, and span 0.03 eV. RPBE, without dispersion, has the same sign as r²SCAN+rVV10."}, {"quantity": "segregation energy to the top atomic layer, with that site's H gone to the gas as ½ H₂", "definition": "The energy of the slab with a bare P atom in its top layer and of half a H₂ molecule, less that of the wholly covered slab with the P atom in the fifth atomic layer.", "eV": {"r²SCAN+rVV10": -1.23, "HSE06-D3(BJ)": -1.23, "rev-vdW-DF2": -1.2, "RPBE": -1.3}, "agreement": "The slab's 3 methods with dispersion agree on the sign, and span 0.03 eV, or 2% of r²SCAN+rVV10's value. RPBE, without dispersion, has the same sign as r²SCAN+rVV10."}], "notes": ["HSE06-D3(BJ)'s values are less sure, since the program warned of the state “P in the top atomic layer”, the state “P in the third atomic layer” and the state “P in the fifth atomic layer” (excitonic instability).", "In HSE06-D3(BJ) the total moment of the state “P in the third atomic layer” doesn't fit the number of electrons, since levels are partly filled over the k-points. A state with a gap may lie lower in that method."], "states": {"about": "All of these are r²SCAN+rVV10's, unless a key names another method. An atom's number is its place in the cell, and a bonded neighbour is any atom within about 1.3 times the sum of the covalent radii, which at a saddle can be a mere contact. Atoms' moments are Hirshfeld's. A slab's gap and edges are those of the whole thin slab at its k-points, surface states and underside included, so they aren't the material's own. Those points omit Γ, so they can overstate even the slab's gap, and serve only to compare states. Where a molecule has no bound empty level, its LUMO is a state of its box. The dipole is the whole cell's, and is positive where its positive end is on top.", "each": [{"state": "P in the top atomic layer", "formula": "Si₅₉PC₆₀H₂₄", "forms_relaxed_by_dft": 1, "bonded_neighbours_Å": {"P5": "H143 1.42, C15 1.80, C19 1.80, C18 1.80"}, "bader_charges_e": {"P5": 2.6}, "moments_muB": {"cell": 0.96}, "gap_eV": {"r²SCAN+rVV10": 0.0, "HSE06-D3(BJ)": 0.0}, "dipole_e_Å": -0.87, "positions_Å": "P5 1.77 3.07 17.66; C15 0.91 1.58 17.14; C18 3.50 3.08 17.14; C19 0.91 4.57 17.14; H143 1.76 3.06 19.07"}, {"state": "P in the third atomic layer", "formula": "Si₅₉PC₆₀H₂₄", "forms_relaxed_by_dft": 1, "bonded_neighbours_Å": {"P27": "C15 1.80, C37 1.82, C39 1.82, C41 1.82"}, "bader_charges_e": {"P27": 2.58}, "moments_muB": {"cell": 0.89}, "gap_eV": {"r²SCAN+rVV10": 0.0, "HSE06-D3(BJ)": 0.0}, "dipole_e_Å": -0.98, "positions_Å": "C15 0.89 1.54 17.04; P27 0.89 1.55 15.24; C37 0.03 0.06 14.64; C39 2.61 1.55 14.64; C41 0.04 3.04 14.64"}, {"state": "P in the fifth atomic layer", "formula": "Si₅₉PC₆₀H₂₄", "forms_relaxed_by_dft": 1, "bonded_neighbours_Å": {"P51": "C66 1.82, C63 1.82, C61 1.82, C39 1.83"}, "bader_charges_e": {"P51": 2.46}, "moments_muB": {"cell": 1.0}, "gap_eV": {"r²SCAN+rVV10": 0.0, "HSE06-D3(BJ)": 0.0}, "dipole_e_Å": -1.0, "positions_Å": "C39 2.67 1.55 14.56; P51 2.67 1.54 12.72; C61 3.52 0.05 12.12; C63 0.94 1.54 12.12; C66 3.52 3.03 12.12"}, {"state": "P in the top atomic layer, without that site's H", "formula": "Si₅₉PC₆₀H₂₃", "forms_relaxed_by_dft": 1, "bonded_neighbours_Å": {"P5": "C19 1.89, C15 1.89, C18 1.89"}, "bader_charges_e": {"P5": 1.29}, "gap_eV": {"r²SCAN+rVV10": 2.74, "HSE06-D3(BJ)": 3.34}, "band_edges_from_the_vacuum_eV": {"r²SCAN+rVV10": {"highest_filled": -5.95, "lowest_empty": -3.21}, "HSE06-D3(BJ)": {"highest_filled": -6.32, "lowest_empty": -2.98}}, "dipole_e_Å": -1.11, "positions_Å": "P5 1.78 3.07 17.89; C15 0.91 1.58 17.13; C18 3.51 3.07 17.13; C19 0.91 4.57 17.13"}, {"state": "H₂ in the gas", "formula": "H₂", "bonded_neighbours_Å": {"H1": "H2 0.74"}, "bader_charges_e": {"H1": 0.0}, "homo_lumo_gap_eV": {"r²SCAN+rVV10": 10.91, "HSE06-D3(BJ)": 11.48}}]}, "run_times": ["r²SCAN+rVV10 relaxation in our DFT code, with the learned potential PET-MAD choosing the steps, 4 runs (143 to 144 atoms): 44 to 168 s each on 16 vCPUs (AMD EPYC).", "r²SCAN+rVV10 single point in our DFT code, with a search for lower electronic states, 4 runs (143 to 144 atoms): 67 to 149 s each on 16 vCPUs (AMD EPYC, Intel Xeon).", "r²SCAN+rVV10 relaxation of a molecule in our DFT code, with the learned potential PET-MAD choosing the steps (2 atoms): 15 s on 8 vCPUs (AMD EPYC).", "r²SCAN+rVV10 single point of a molecule in our DFT code, with a search for lower electronic states (2 atoms): 18 s on 8 vCPUs (AMD EPYC).", "rev-vdW-DF2 single point in our DFT code, with a search for lower electronic states, 4 runs (143 to 144 atoms): 62 to 82 s each on 16 vCPUs (AMD EPYC).", "RPBE single point in our DFT code, with a search for lower electronic states, 4 runs (143 to 144 atoms): 39 to 71 s each on 16 vCPUs (AMD EPYC).", "HSE06-D3(BJ) single point in our DFT code, with a search for lower electronic states, 4 runs (143 to 144 atoms): 15 to 21 s each on one H200.", "ωB97M-V single point in our DFT code, with a search for lower electronic states (143 atoms): 37 s on one H200.", "rev-vdW-DF2 single point of a molecule in our DFT code, with a search for lower electronic states (2 atoms): 9 s on 8 vCPUs (AMD EPYC).", "RPBE single point of a molecule in our DFT code, with a search for lower electronic states (2 atoms): 6 s on 8 vCPUs (AMD EPYC).", "HSE06-D3(BJ) single point of a molecule in our DFT code, with a search for lower electronic states (2 atoms): 9 s on 8 vCPUs (AMD EPYC).", "ωB97M-V single point of a molecule in our DFT code, with a search for lower electronic states (2 atoms): 22 s on 8 vCPUs (AMD EPYC)."]}